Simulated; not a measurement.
{"formula": "GeO2", "space_group": "P4_12_12", "property": "self-trapping of a carrier as a small polaron", "of": {"carrier": "electron"}, "method": {"name": "r²SCAN supercell at one k-point, searched from several distortions in PBEsol, with the carrier's self-interaction avoided by taking its energy from an orbital of the distorted, neutral cell and its forces from a run with a twentieth of it, and corrected for the cell's size", "program": "VASP 6.6.1, with our DFT code for the permittivities, and pydefect 0.10.1 for the correction", "known_error": "In 34 cases in oxides and halides, of which only three were free holes, it agreed with measurement on whether a carrier traps itself."}, "notes": ["A starting distortion around a single atom was calculated for Ge, and for no other element.", "The remaining notes are on the crystal's structure and ground state.", "The gap in r²SCAN is typically 20 to 30% too narrow, by our tests."], "values": {"trapping_energy_eV": 0.0}, "structure": {"cell": {"a": 4.98, "c": 7.11}, "sites": [["Ge", "4a", 0.1742, 0.1742, 0], ["O", "8b", 0.1671, 0.7742, 0.4573]], "relaxed_in": "r²SCAN", "starting_structure": "a calculated one from the Materials Project"}, "ground_state": {"method": "r²SCAN", "program": "our DFT code", "energy_above_hull_meV_per_atom": 72, "magnetic_order": "none"}, "notes_on_the_results": {"notes": ["The supercell has 48 atoms, and its images lie 10.0 Å apart. In that cell, at one mean-value k-point, away from Γ, VASP relaxed two starting distortions with PBEsol, in which none bound the electron, and then the likeliest that hadn't stayed localised with r²SCAN. In r²SCAN, at that k-point, the undistorted cell's lowest empty orbital is 60% on O and 40% on Ge, counting only what lies within spheres about the atoms, which would miss much of it if it is s-like.", "No self-trapped electron was found. Held on and around one Ge (one with 4 O neighbours), it costs 0.7 eV more than a free one in PBEsol. From the likeliest other starting structure it spread too far to count as localised in both functionals, even when the forces that it exerts on the atoms were artificially increased. So the trapping energy is given as 0. A large polaron, wider than the cell, isn't ruled out.", "The remaining notes are on the crystal's structure and ground state.", "The crystal lies 72 meV per atom above another structure of this formula, one from the Materials Project in space group P4_2/mnm."]}, "run_times": {"this_property": ["Our DFT code, r²SCAN single point (12 atoms, 64 k-points): 4 s on 4 vCPUs (AMD EPYC 9R45).", "Our DFT code, r²SCAN DFPT Γ-point phonons, permittivity and Born charges with their ground state (12 atoms, 64 k-points, further k-points of its own for the field's response): 24 s on 16 vCPUs (AMD EPYC).", "pydefect, finite-size charge corrections, 2 runs: 3 s each on 4 vCPUs (AMD EPYC)."]}}